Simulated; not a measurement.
{"formula": "Fe2GeSi", "space_group": "P4/mmm", "property": "relaxed structure and formation energy", "method": {"name": "r²SCAN", "program": "dft", "known_error": "On alloys and other crystals with few anions or none in our tests, it missed measured formation enthalpies by 0.05 eV per atom and volumes by 1.5% on average. Its competing phases and elements may have used one too. Put on one zero, their energies agreed within 0.13 meV per atom in nine of ten, but about one magnetic run in fifty ended in another state."}, "notes": ["A learned potential took the relaxation's first steps, and DFT finished it. No distortion of lower symmetry was looked for, except any that an order of spins or orbitals brings, so the crystal may be unstable against one.", "The hull is built from a list of measured and predicted phases of these elements, in the same method. Most of those were relaxed by a learned potential and then loosely by DFT, which in a few left the potential's cell as it was.", "In our tests the cohesive energies of 22 transition metals missed by 0.4 eV per atom on average, and a compound carries its elements' errors in proportion.", "The states at the Fermi level are averaged over about 0.1 eV.", "Our list of phases has no other structure of this formula, so none was compared.", "r²SCAN puts the magnetic metals Cr, Fe and Co too low in energy beside many of their compounds, so one that has been made can seem unstable, most of all where that element is among its competing phases. In our tests, the formation energies of CoSb, Co₂P, Zr₂Co, HfCo₂, FeGe, FeSi and Cr₃Si lay about 0.1 to 0.2 eV per atom above measured ones, but those of Pt's alloys with Cr or Fe (CrPt₃, FePt, FePt₃ and Fe₃Pt) lay about as far below.", "This is the lowest state found from 18 collinear starts."], "structure": {"cell": {"a": 2.789, "c": 5.61}, "sites": [["Fe", "2g", 0, 0, 0.2593], ["Ge", "1c", 0.5, 0.5, 0], ["Si", "1d", 0.5, 0.5, 0.5]], "relaxed_in": "r²SCAN", "before_relaxation": {"source": "a calculated one from the Alexandria database", "space_group": "P4/mmm", "cell": {"a": 2.822, "c": 5.69}, "sites": [["Fe", "2g", 0, 0, 0.2607], ["Ge", "1c", 0.5, 0.5, 0], ["Si", "1d", 0.5, 0.5, 0.5]]}}, "values": {"formation_energy_eV_per_atom": 0.054, "energy_above_hull_meV_per_atom": 231, "cohesive_energy_eV_per_atom": 4.42, "band_gap_eV": 0.0, "states_at_fermi_level_per_eV_per_atom": 0.11, "unenhanced_sommerfeld_coefficient_mJ_per_K2_per_mol_of_atoms": 0.25, "density_g_per_cm3": 8.08, "volume_Å3_per_atom": 10.91, "magnetic_order": "none", "dimensions_of_bonding": 3, "is_polar": false, "nearest_neighbours_Å": {"Fe–Si": 2.39, "Fe–Ge": 2.45}, "neighbours": {"Fe": "4 Si at 2.39 Å, 4 Ge at 2.45 Å and 6 Fe (1 at 2.70, 4 at 2.79 and 1 at 2.91 Å)", "Ge": "8 Fe at 2.45 Å, 4 Ge at 2.79 Å and 2 Si at 2.80 Å", "Si": "8 Fe at 2.39 Å, 4 Si at 2.79 Å and 2 Ge at 2.80 Å"}, "lowest_mixture_of_other_formulas": [{"formula": "Fe3Si", "space_group": "Pm-3n", "share_of_atoms": 0.5, "formation_energy_eV_per_atom": -0.217, "structure_is_from": "our own calculations"}, {"formula": "FeSi", "space_group": "P2_13", "share_of_atoms": 0.25, "formation_energy_eV_per_atom": -0.276, "structure_is_from": "the Materials Project"}, {"formula": "Ge", "share_of_atoms": 0.25}], "energy_above_that_mixture_meV_per_atom": 231}, "notes_on_the_results": {"notes": ["The formation energy is relative to ferromagnetic bcc Fe, diamond Ge and diamond Si.", "The Fe₃Si in the mixture lies 15 meV per atom below a measured form, which is in space group Fm-3m (COD 9015475).", "Its electrons could fill whole bands, but these overlap the next by at least 0.75 eV."]}, "run_times": {"relaxation_and_ground_state": ["The learned potential PET-OMat, first guess at the structure, which DFT may not use (4 atoms): 11 s on 4 vCPUs (AMD EPYC).", "r²SCAN single point, 25 runs: from 5 s (4 atoms, 980 k-points, light settings) to 26 s (8 atoms, 500 k-points, spin-polarised, light settings) on 4 vCPUs (AMD EPYC), summing to 4.6 min.", "r²SCAN single point, 2 runs (8 atoms, 2,304 k-points, spin-polarised): 15 to 19 s each on 16 vCPUs (AMD EPYC).", "r²SCAN relaxation (4 atoms, 968 k-points, 6 steps): 11 s on 4 vCPUs (AMD EPYC).", "r²SCAN relaxation, 6 runs: from 10 s (4 atoms, 4,624 k-points, 5 steps) to 21 s (8 atoms, 972 k-points, spin-polarised, 7 steps) on 16 vCPUs (AMD EPYC), summing to 84 s.", "r²SCAN single point with band energies, 3 runs (4 atoms, 968 k-points): from 8 s (bands at 61 k-points) to 9 s (bands at 423 k-points) on 4 vCPUs (AMD EPYC), summing to 25 s.", "r²SCAN single point with band energies (4 atoms, 968 k-points, bands at 1,345 k-points): 8 s on 16 vCPUs (AMD EPYC).", "Together these used 55 vCPU-minutes."]}}